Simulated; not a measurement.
{"formula": "CaBi2F8", "space_group": "I4/mmm", "property": "band gap", "method": {"name": "HSE06, without phonons or spin–orbit coupling, but for the values that name the coupling", "program": "dft", "known_error": "In our tests on 56 compounds of Tl, Pb or Bi, HSE06 without spin–orbit coupling missed the measured gap by 0.5 eV on average, and was usually too wide."}, "notes": ["The change that spin–orbit coupling makes to the gap is from HSE06 made self-consistent with it.", "In our tests on 16 gaps under 4 eV, HSE06 with the coupling was 0.2 eV narrower than measured on average, and it can be 1 eV narrower in an ionic crystal.", "Coordinates of k are in the reciprocal axes of the conventional cell."], "values": {"band_gap_eV": 5.13, "gap_type": "indirect", "valence_top_at": "Γ", "conduction_bottom_at": "zone-boundary point k = (0, 0, 1)", "least_direct_gap_eV": 5.37, "least_direct_gap_at": "zone-boundary point k = (0, 0, 1)", "band_gap_with_spin_orbit_eV": 4.54, "least_direct_gap_with_spin_orbit_eV": 4.77}, "structure": {"cell": {"a": 5.586, "c": 11.094}, "sites": [["Ca", "2a", 0, 0, 0], ["Bi", "4d", 0, 0.5, 0.25], ["F", "16m", 0.2358, 0.2358, 0.1317]], "relaxed_in": "r²SCAN", "starting_structure": "a calculated one, made by putting other elements into a structure from the Materials Project or the Crystallography Open Database and relaxing it with the learned potential PET-OMat"}, "ground_state": {"method": "r²SCAN", "program": "dft", "energy_above_hull_meV_per_atom": 72, "band_gap_eV": 4.28, "band_gap_with_spin_orbit_eV": 3.7, "magnetic_order": "none"}, "run_times": {"this_property": ["HSE06 single point with band energies, 2 runs (11 atoms): 10 s (3×3×3 k-mesh, bands at 1 k-point) and 11 s (32 k-points, bands at 2 k-points) on 16 vCPUs (AMD EPYC).", "HSE06+SOC single point with band energies (11 atoms, 3×3×3 k-mesh, bands at 1 k-point): 35 s on 16 vCPUs (AMD EPYC).", "Together these used 15 vCPU-minutes."]}}